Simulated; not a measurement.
{"formula": "Y2Ir2In", "space_group": "Immm", "property": "plasma frequency and Fermi velocity", "method": {"name": "r²SCAN", "program": "The DFT code and BoltzTraP2 26.3.1", "known_error": "In our tests on 28 metals, its plasma frequencies missed the measured ones by 13% in the median and were mostly too high, most of all in the magnets Fe and FeSn, at 1.7 and 2.6 times the measured."}, "notes": ["BoltzTraP2 interpolated the bands from 2293 irreducible k-points. The sums over the Fermi surface are at 300 K, without spin–orbit coupling. The plasma frequency is Drude's, unscreened. All electrons are taken to have one mean free path λ, which isn't calculated. Correlations that make electrons heavier are left out."], "values": {"plasma_frequency_eV": 3.75, "rms_fermi_velocity_1e5_m_per_s": 4.19, "resistivity_times_mean_free_path_1e-16_ohm_m2": 15.8, "lowest_plasma_frequency_eV": 2.96, "highest_plasma_frequency_eV": 4.59, "resistivity_times_mean_free_path_along_best_axis_1e-16_ohm_m2": 11.2, "resistivity_times_mean_free_path_along_worst_axis_1e-16_ohm_m2": 25.3}, "structure": {"cell": {"a": 4.376, "b": 5.892, "c": 8.336}, "sites": [["Y", "4i", 0, 0, 0.2948], ["Ir", "4g", 0, 0.2829, 0], ["In", "2b", 0, 0.5, 0.5]], "relaxed_in": "r²SCAN", "starting_structure": "a calculated one from the Open Quantum Materials Database"}, "ground_state": {"method": "r²SCAN", "program": "dft", "energy_above_hull_meV_per_atom": 0, "magnetic_order": "none"}, "notes_on_the_results": {"notes": ["The plasma frequency is 4.59 eV along a, 3.51 along c and 2.96 along b, with a root mean square of 3.75. On their own k-mesh, these sums have 0.66 states per eV and atom at the Fermi level.", "The resistivity times λ is 11.2 × 10⁻¹⁶ Ω m² along a, 16.5 along c and 25.3 along b, with a harmonic mean of 15.8."]}, "run_times": {"this_property": ["r²SCAN single point with band energies, 5 runs (5 atoms, 576 k-points): from 15 s (bands at 136 k-points) to 22 s (bands at 320 k-points) on 4 vCPUs (AMD EPYC), summing to 95 s.", "r²SCAN single point with band energies, 2 runs (5 atoms, 576 k-points): 16 s (bands at 911 k-points) and 24 s (bands at 2,293 k-points) on 16 vCPUs (AMD EPYC).", "BoltzTraP2, band interpolation and Boltzmann transport, 4 runs (5 atoms, 3 bands): from 5 s (320 irreducible k-points) to 33 s (2,293 irreducible k-points) on 4 vCPUs, summing to 53 s.", "Together these used 21 vCPU-minutes."]}}